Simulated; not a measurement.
{"formula": "PdSe2S4Cl2", "space_group": "P-1", "property": "Bader charges", "method": {"name": "r²SCAN+rVV10, with Bader's analysis of the density", "program": "our DFT code", "known_error": "In our tests on over 100 crystals, our DFT code's and VASP's mean charges of an element differed by 0.01 e in the median, and by about 0.3 e at most, in perchlorates, where our DFT code's match a calculation with all the electrons."}, "notes": ["A Bader charge is not an oxidation state: in a salt it's usually smaller, and in an alloy it also counts how the atoms share the space.", "Our own script averages the atoms' charges, and gives any maximum of the density on a bond between two like atoms of a non-metal or metalloid to those atoms.", "The remaining notes are on the crystal's structure and ground state.", "In our tests on compounds of Rh, Ir, Pd, Pt or Au with oxygen or a halogen, the gap in r²SCAN+rVV10 was typically 30 to 50% narrower than HSE06's, which may itself be too wide."], "values": {"mean_charges_e": {"Pd": 0.46, "Se": 0.36, "S": -0.05, "Cl": -0.5}, "mean_basin_volumes_Å3": {"Pd": 19.2, "Se": 21.7, "S": 24.6, "Cl": 28.1}}, "structure": {"cell": {"a": 4.241, "b": 7.354, "c": 7.754, "alpha": 65.55, "beta": 81.02, "gamma": 86.11}, "sites": [["Pd", "1a", 0, 0, 0], ["Se", "2i", 0.2001, 0.7398, 0.2716], ["S", "2i", 0.0275, 0.5223, 0.7461], ["S", "2i", 0.1296, 0.2435, 0.4759], ["Cl", "2i", 0.3689, 0.8722, 0.8258]], "relaxed_in": "r²SCAN+rVV10", "starting_structure": "a calculated one from the Open Quantum Materials Database"}, "ground_state": {"method": "r²SCAN+rVV10", "program": "our DFT code", "energy_above_hull_meV_per_atom": 34, "magnetic_order": "none"}, "run_times": {"this_property": ["Our DFT code, r²SCAN+rVV10 single point with Bader charges (9 atoms, 200 k-points): 11 s on 16 vCPUs (Intel Xeon)."]}}